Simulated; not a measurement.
{"series": "Guests as interstitials at the Σ7 (321)[-111] symmetric tilt boundary of RuAl (CsCl type)", "what_changes": "the guest", "about": "These values are gathered from the members' own records, and the series may have further members that aren't given here. A pair of members is compared in the methods that have both. The methods disagree on it if two put it in opposite orders, each by more than any stated margin, and it's otherwise too close to tell if one is within that margin. Signs are counted likewise. A percentage is null where the mean size is within the margin. Agreement between methods doesn't show that they're right.", "quantities": [{"quantity": "segregation energy, in eV: the guest's lowest form at the boundary less its lowest in the bulk, so negative where it's bound", "methods_and_checks": ["r²SCAN relaxations, from a learned potential's search, with the other methods as single points on those structures, scaled to their own lattices. They're at 0 K, with one guest in a small periodic cell. A guest is kept to its named sort of site, in the bulk too, though it may prefer another. In our tests on 6 cases in conducting compounds, twice the area moved the lowest segregation energy by 0.03 eV on average (3% of the mean size, and at most 0.05 eV), and the change in the work of separation by 0.02 eV on average (2% of the mean size, and at most 0.03 eV). Harder searches on other potentials found a form over 0.05 eV lower, in the bulk or at the boundary, in 1 of 20 random cases, and on the faces in 1 of 20. The wider cells were of NiAl, RuAl and TiN, the searches were in those, ZrN and TaN, and neither had a silicide or an antisite. An added guest in a conducting compound has many forms. Too few measurements could be compared to pass or fail our segregation energies in conducting compounds. Against the only one, a loosely measured free energy in NiAl, r²SCAN bound the guest too strongly, by 438% of the measured size."], "members": [{"member": "H as an interstitial", "r²SCAN": -0.45, "PBEsol": -0.42, "RPBE": -0.4}, {"member": "B as an interstitial", "r²SCAN": -1.48, "PBEsol": -1.49, "RPBE": -1.31}, {"member": "C as an interstitial", "r²SCAN": -1.19, "PBEsol": -1.22, "RPBE": -1.15}, {"member": "N as an interstitial", "r²SCAN": -0.7, "PBEsol": -0.79, "RPBE": -0.7}, {"member": "O as an interstitial", "r²SCAN": -1.01, "PBEsol": -1.02, "RPBE": -1.04}, {"member": "F as an interstitial", "r²SCAN": -2.19, "PBEsol": -2.21, "RPBE": -2.1}], "agreement": {"margin": 0.05, "all methods": {"on_each_member's_sign": {"agree": 6, "disagree": 0}, "on_each_pair's_order": {"agree": 15, "disagree": 0}}, "PBEsol against r²SCAN": {"on_each_member's_sign": {"agree": 6, "disagree": 0}, "on_each_pair's_order": {"agree": 15, "disagree": 0}, "mean_difference": -0.0217, "mean_absolute_difference_as_percent_of_the_mean_size": 2.7, "mean_absolute_difference_in_changes_between_members_as_percent_of_their_mean_size": 6.0}, "RPBE against r²SCAN": {"on_each_member's_sign": {"agree": 6, "disagree": 0}, "on_each_pair's_order": {"agree": 15, "disagree": 0}, "mean_difference": 0.0533, "mean_absolute_difference_as_percent_of_the_mean_size": 5.4, "mean_absolute_difference_in_changes_between_members_as_percent_of_their_mean_size": 11.4}}}, {"quantity": "change in the ideal work of separation, in eV for each guest, when the boundary is parted into two free faces, with the guest in its lowest form on or just under either face", "methods_and_checks": ["r²SCAN relaxations, from a learned potential's search, with the other methods as single points on those structures, scaled to their own lattices. They're at 0 K, with one guest in a small periodic cell. A guest is kept to its named sort of site, in the bulk too, though it may prefer another. In our tests on 6 cases in conducting compounds, twice the area moved the lowest segregation energy by 0.03 eV on average (3% of the mean size, and at most 0.05 eV), and the change in the work of separation by 0.02 eV on average (2% of the mean size, and at most 0.03 eV). Harder searches on other potentials found a form over 0.05 eV lower, in the bulk or at the boundary, in 1 of 20 random cases, and on the faces in 1 of 20. The wider cells were of NiAl, RuAl and TiN, the searches were in those, ZrN and TaN, and neither had a silicide or an antisite. An added guest in a conducting compound has many forms. Too few measurements could be compared to pass or fail our changes to cohesion in conducting compounds. r²SCAN had the right sign for 0 of 2 guests that mechanical tests find to strengthen NiAl's boundaries, or for 2 of 2 with the guest left where the cut finds it. No other compound was checked."], "members": [{"member": "H as an interstitial", "note": "In r²SCAN, on the faces, the cell without the guest is magnetic, which may be an artefact.", "r²SCAN": -0.61, "PBEsol": -0.62, "RPBE": -0.61}, {"member": "B as an interstitial", "note": "In r²SCAN, on the faces, the cell without the guest is magnetic, which may be an artefact.", "r²SCAN": -0.21, "PBEsol": -0.24, "RPBE": -0.27}, {"member": "C as an interstitial", "note": "In r²SCAN, on the faces, the cell without the guest is magnetic, which may be an artefact.", "r²SCAN": -0.35, "PBEsol": -0.36, "RPBE": -0.41}, {"member": "N as an interstitial", "note": "In r²SCAN, on the faces, the cell without the guest is magnetic, which may be an artefact.", "r²SCAN": -0.77, "PBEsol": -0.89, "RPBE": -0.95}, {"member": "O as an interstitial", "note": "In r²SCAN, on the faces, the cell without the guest is magnetic, which may be an artefact.", "r²SCAN": -1.32, "PBEsol": -1.46, "RPBE": -1.5}, {"member": "F as an interstitial", "note": "In r²SCAN, on the faces, the cell without the guest is magnetic, which may be an artefact.", "r²SCAN": -3.0, "PBEsol": -2.97, "RPBE": -3.04}], "agreement": {"margin": 0.05, "all methods": {"on_each_member's_sign": {"agree": 6, "disagree": 0}, "on_each_pair's_order": {"agree": 15, "disagree": 0}}, "PBEsol against r²SCAN": {"on_each_member's_sign": {"agree": 6, "disagree": 0}, "on_each_pair's_order": {"agree": 15, "disagree": 0}, "mean_difference": -0.0467, "mean_absolute_difference_as_percent_of_the_mean_size": 5.4, "mean_absolute_difference_in_changes_between_members_as_percent_of_their_mean_size": 7.1}, "RPBE against r²SCAN": {"on_each_member's_sign": {"agree": 6, "disagree": 0}, "on_each_pair's_order": {"agree": 15, "disagree": 0}, "mean_difference": -0.0867, "mean_absolute_difference_as_percent_of_the_mean_size": 8.3, "mean_absolute_difference_in_changes_between_members_as_percent_of_their_mean_size": 7.8}}}]}